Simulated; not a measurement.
{"formula": "CsNpSe2", "space_group": "P6_3/mmc", "property": "effective masses", "method": {"name": "r²SCAN+rVV10 without spin–orbit coupling or phonons, as the bare bands' conductivity masses, averaged over each edge's carriers at 300 K", "program": "The DFT code and BoltzTraP2 26.3.1", "known_error": "We have no test on magnets or on f bands, whose masses depend strongly on the functional."}, "notes": ["A carrier's mass is the harmonic mean over directions.", "The distance to the next band is the least at one k-point, among the states within 0.1 eV of the edge.", "The masses are averaged over magnetic domains.", "A density-of-states mass is that of one band with both spins which would hold as many carriers.", "The moments are held in their order, which a real crystal may have lost at 300 K. Another order, even of nearly the same energy, can halve or double a heavy mass.", "In reality an actinide's 5f bands are much changed by spin–orbit coupling and by correlation, which are left out, so the figures for any edge that is made of them are only a rough guide.", "The remaining notes are on the crystal's structure and ground state.", "A partly filled 5f shell has several states in r²SCAN, and a calculation can end in one that is up to 0.1 eV per atom above the lowest, with another gap and another ranking of the magnetic orders.", "The ground state's moments on neptunium are the spins alone, without the orbital moments that spin–orbit coupling brings. The real moments on neptunium, and their order, may be quite different, or they may vanish.", "r²SCAN puts the filled 5f levels of neptunium too high and the empty ones too low, so the real gap may be much wider than r²SCAN's.", "The ground state's two gaps alone don't show whether spin–orbit coupling has inverted the bands.", "With spin–orbit coupling a gap in r²SCAN+rVV10 is usually too narrow, unless the bands are inverted, so it needn't be nearer the real one than the gap without.", "r²SCAN+rVV10 can choose the wrong magnetic order, or give one to a crystal that really has none."], "caution": "Some of these results are doubtful; see the notes after them.", "values": {"electron_mass_mₑ": 0.45, "electron_masses_by_direction_mₑ": {"in the ab plane": 0.4, "along c": 0.59}, "electron_density_of_states_mass_mₑ": 0.7, "effective_density_of_conduction_states_at_300_K_per_cm3": 1.5e+19, "conduction_bottom_at": "M", "distance_to_the_next_conduction_band_of_its_spin_eV": 0.22, "distance_to_the_conduction_bottom_of_the_other_spin_eV": 0.42, "hole_mass_mₑ": 1.3, "hole_masses_by_direction_mₑ": {"in the ab plane": 0.97, "along c": 4.4}, "hole_density_of_states_mass_mₑ": 0.89, "effective_density_of_valence_states_at_300_K_per_cm3": 2.1e+19, "valence_top_at": "Γ", "distance_to_the_next_valence_band_of_its_spin_eV": 0.0, "distance_to_the_valence_top_of_the_other_spin_eV": 1.85}, "structure": {"cell": {"a": 4.336, "c": 16.654}, "sites": [["Cs", "2c", "1/3", "2/3", 0.25], ["Np", "2a", 0, 0, 0], ["Se", "4f", "1/3", "2/3", 0.5956]], "relaxed_in": "r²SCAN+rVV10", "starting_structure": "a calculated one from the Alexandria database"}, "ground_state": {"method": "r²SCAN+rVV10", "program": "dft", "energy_above_hull_meV_per_atom": 0, "magnetic_order": "ferromagnetic", "kind_of_order_is_decided_in_this_method": false}, "notes_on_the_results": {"notes": ["Spin–orbit coupling, which is left out, takes much of r²SCAN+rVV10's gap, so the real masses may be far from these, and even several times lighter.", "The gap of these bands, 0.58 eV, is well under HSE06's, 1.32, so their edges may be other states than the real ones, or have other shapes.", "The remaining notes are on the crystal's structure and ground state.", "The magnetic order is undecided, since the lowest states are too close to rank with confidence.", "The gap depends on the order: in r²SCAN+rVV10 and on the same k-points, another state, with opposed spins and no net moment, has a gap that is 0.16 eV wider.", "A distortion to a lower symmetry shifts atoms by up to 0.01 Å, which is averaged out in the structure that is given."]}, "run_times": {"this_property": ["r²SCAN+rVV10 single point with band energies, 7 runs (8 atoms, 160 k-points, spin-polarised): from 34 s (bands at 1 k-point) to 2.5 min (bands at 188 k-points) on 16 vCPUs, summing to 9.0 min.", "BoltzTraP2, band interpolation and Boltzmann transport (8 atoms, 7 bands, 496 irreducible k-points): 39 s on 4 vCPUs (AMD EPYC).", "Together these used 2.4 vCPU-hours."]}}